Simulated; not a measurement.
{"formula": "Ba2NpSbS6", "space_group": "P4/mmm", "property": "band gap", "method": {"name": "HSE06, without phonons or spin–orbit coupling", "program": "dft", "known_error": "In our tests HSE06 left no gap in two magnets that are measured to have one of about 1 eV or more."}, "notes": ["The calculation keeps the crystal's symmetry, so it could miss a gap that needs orbitals or charges to order, or atoms to pair.", "The remaining notes are on the crystal's structure and ground state.", "A partly filled 5f shell has several states in r²SCAN, and a calculation can end in one that is up to 0.1 eV per atom above the lowest, with another gap and another ranking of the magnetic orders.", "The ground state's moments on neptunium are the spins alone, without the orbital moments that spin–orbit coupling brings. The real moments on neptunium, and their order, may be quite different, or they may vanish.", "r²SCAN puts the filled 5f levels of neptunium too high and the empty ones too low, which can close a gap.", "r²SCAN+rVV10 can give a metal moments that are too large, or that the real one lacks, and can choose the wrong order."], "caution": "Some of these results are doubtful; see the notes after them.", "values": {"band_gap_eV": 0.0}, "structure": {"cell": {"a": 5.137, "c": 10.278}, "sites": [["Ba", "2g", 0, 0, 0.2638], ["Np", "1c", 0.5, 0.5, 0], ["Sb", "1d", 0.5, 0.5, 0.5], ["S", "2e", 0, 0.5, 0.5], ["S", "2f", 0, 0.5, 0], ["S", "2h", 0.5, 0.5, 0.2529]], "relaxed_in": "r²SCAN+rVV10", "starting_structure": "a calculated one from the Alexandria database"}, "ground_state": {"method": "r²SCAN+rVV10", "program": "dft", "energy_above_hull_meV_per_atom": 128, "band_gap_eV": 0.0, "band_gap_with_spin_orbit_eV": 0.0, "magnetic_order": "antiferromagnetic"}, "notes_on_the_results": {"notes": ["HSE06's state is the lower of two that were found with the d or f orbitals filled differently, by 16 meV per atom."]}, "run_times": {"this_property": ["HSE06 single point with band energies, 3 runs (20 atoms, 36 k-points, bands at 9 k-points, spin-polarised): 7.3 to 11 min each on 32 vCPUs (AMD EPYC), summing to 30 min.", "PBEsol+U single point, 3 runs (20 atoms, 9 k-points, spin-polarised): 8 to 38 s each on 4 vCPUs (AMD EPYC), summing to 58 s.", "PBEsol+U search for the lowest filling of the orbitals (20 atoms, 9 k-points, spin-polarised, light settings): 2.3 min on 4 vCPUs (AMD EPYC).", "HSE06 single point with band energies, with its SCF unconverged, 2 runs (20 atoms, 36 k-points, bands at 9 k-points, spin-polarised): 2.8 to 4.7 min each on 32 vCPUs (AMD EPYC).", "Together these used 20 vCPU-hours."]}}